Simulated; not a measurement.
{"material": "amorphous Ga₂₈Sb₁₂Se₆₀", "family": "infrared chalcogenide glasses", "design": {"base": "Se", "second": "Sb", "second_percent": 12, "third": "Ga", "third_percent": 28, "fourth": null, "fourth_percent": 0}, "nominal_atomic_percent": {"Ga": 28.0, "Sb": 12.0, "Se": 60.0}, "method": "One cell of this glass, which learned potentials quenched from the melt and DFT then relaxed. One cell's values scatter about the glass's. The melts were cooled under a load, which was chosen to bring six trial glasses near their measured densities. So fast a quench leaves more disorder than a real glass has, and the composition may really crystallise or unmix. VASP then calculated the cells in r²SCAN+rVV10 at one k-point, without spin. A cell counts as relaxed if no force is over 0.15 eV/Å. A learned potential proposes how the ions follow a strain or a field, and directions in which it slides are pinned. That can leave one cell's modulus a fifth too high. The moduli are Voigt's averages, an upper bound. Neighbours are counted within 0.4 Å of the sum of their covalent radii but not across four-membered rings, and their means are over the atoms. The mean bond length averages each kind of bond's median. The formation energy is from the elements' crystals and molecules, whose runs had their own cutoff and k-meshes, with no correction. The electrons' responses are plain r²SCAN's. The spectrum is of independent electrons on a finer mesh, with the empty bands raised by HSE06's shift. Tauc's line is fitted where α is 100,000 to 400,000 per cm. The index is at 1550 nm, from that spectrum alone. The index leaves out the defects' absorption, below the Tauc gap or under 0.25 eV in r²SCAN. A nearly gapless cell's index can be a fifth from the others'.", "check_against_measurements": {"summary": "Against measurements on chalcogenide films and glasses, this method's mean error, and its root-mean-square error in a change, were: density 3% low and 4% (32 cases, and 1 with no value); Young's modulus 14% low and 20% (32 cases); index 7% high and 11% (18 cases); dielectric constant κ 4% high and 24% (8 cases, and 2 with no value); Tauc gap 22% low and 29% (27 cases). Over amorphous materials of all sorts, they were 1% high and 2% for 50 bond lengths, and 1% high and 13% for 53 coordination numbers. Between like materials the Tauc gap did no better than predicting no change. There were too few cases to judge dielectric constant κ. No formation energy or thermal conductivity was compared.", "properties": {"density": {"bar": "met", "least_change_taken_as_resolved": "10%"}, "Young's modulus": {"bar": "missed, with an error in a change of 20%, against a bar of 13% and 44% for predicting no change", "least_change_taken_as_resolved": "22%"}, "refractive index": {"bar": "missed, with an error in a change of 11%, against a bar of 3.5% and 22% for predicting no change", "least_change_taken_as_resolved": "13%"}, "mean bond length": {"bar": "missed, with an error in a change of 2.7% among films, against a bar of 2% and 22% for predicting no change", "least_change_taken_as_resolved": "4%"}, "mean coordination number": {"bar": "missed, with an error in a change of 13% (15% among films), against a bar of 10% and 69% for predicting no change", "least_change_taken_as_resolved": "17%"}}, "failed": {"Tauc gap, between like materials": "an error in a change of 29%, against a bar of 9% and 24% for predicting no change"}}, "atoms_in_the_cell": {"Ga": 28, "Sb": 12, "Se": 60}, "density_g_per_cm3": 4.832, "youngs_modulus_gpa": 28.33, "mean_coordination": 3.02, "mean_bond_length_angstrom": 2.482, "formation_energy_ev_per_atom": -0.489, "bulk_modulus_gpa": 17.752, "shear_modulus_gpa": 11.478, "failures": [], "structure_from_the_learned_potential": {"cubic_cell_side_angstrom": 14.001, "positions_angstrom": {"Ga": [[8.132, 7.165, 0.91], [6.19, 9.578, 8.907], [9.401, 10.179, 2.011], [1.47, 7.743, 1.208], [8.204, 6.813, 6.412], [5.147, 8.06, 5.555], [6.543, 1.272, 8.205], [9.453, 4.255, 1.301], [1.011, 11.092, 10.644], [11.151, 8.66, 5.168], [12.733, 3.545, 9.67], [2.806, 2.737, 9.159], [2.416, 9.829, 7.493], [1.936, 7.858, 12.222], [2.718, 11.216, 0.049], [5.765, 3.632, 0.15], [10.686, 7.035, 8.793], [5.172, 4.128, 6.232], [12.238, 2.669, 13.493], [3.63, 6.608, 8.984], [7.629, 1.134, 4.919], [13.862, 13.199, 13.328], [10.703, 5.769, 12.313], [3.797, 13.004, 9.381], [5.048, 1.411, 11.774], [12.92, 9.796, 7.383], [12.454, 5.879, 6.084], [7.545, 13.85, 10.622]], "Sb": [[11.163, 13.989, 10.3], [3.147, 13.062, 5.341], [12.786, 4.594, 2.744], [3.712, 5.303, 2.985], [10.021, 1.014, 2.416], [12.875, 10.276, 0.614], [8.703, 12.069, 4.799], [13.66, 12.449, 4.857], [7.773, 10.672, 12.703], [2.783, 4.684, 12.928], [8.041, 7.158, 10.84], [5.416, 11.047, 2.971]], "Se": [[13.505, 8.138, 5.585], [8.771, 5.635, 8.357], [6.884, 8.124, 13.104], [5.253, 12.97, 11.301], [0.577, 2.724, 8.347], [1.824, 6.178, 10.495], [4.585, 4.417, 8.6], [12.617, 12.822, 1.308], [4.119, 0.947, 7.91], [1.328, 10.14, 1.768], [13.043, 11.258, 12.031], [3.493, 7.207, 0.026], [3.361, 3.519, 4.877], [5.203, 7.88, 10.203], [9.968, 0.335, 5.215], [4.046, 8.893, 3.669], [8.626, 4.785, 11.789], [10.364, 3.512, 3.403], [2.824, 10.06, 11.809], [7.113, 9.078, 6.626], [6.339, 5.964, 5.103], [8.413, 12.369, 2.197], [7.277, 2.87, 6.553], [6.889, 2.206, 10.391], [13.086, 1.013, 11.907], [8.15, 10.339, 10.095], [9.329, 13.481, 12.15], [13.492, 3.976, 5.163], [1.712, 10.741, 5.323], [7.952, 13.364, 8.357], [3.552, 3.342, 1.275], [1.04, 0.588, 5.271], [10.495, 6.404, 0.693], [7.906, 8.531, 2.838], [12.466, 12.116, 7.1], [10.059, 9.868, 13.717], [2.178, 13.447, 13.581], [4.465, 11.078, 7.956], [11.338, 10.305, 3.479], [10.677, 2.332, 9.317], [1.288, 6.281, 3.084], [5.243, 4.881, 12.191], [12.713, 5.834, 8.474], [3.076, 7.555, 6.824], [10.774, 7.852, 11.075], [12.799, 4.552, 11.996], [7.518, 1.675, 2.651], [4.999, 10.671, 0.47], [9.858, 2.407, 13.819], [2.784, 2.118, 11.469], [13.858, 7.609, 13.415], [3.576, 12.924, 2.842], [1.445, 13.059, 9.457], [10.562, 9.19, 7.6], [10.219, 6.484, 4.925], [0.612, 9.244, 9.027], [6.406, 13.148, 5.396], [6.112, 1.323, 13.858], [13.667, 2.534, 1.425], [7.18, 4.993, 1.647]]}}, "structure_relaxed_by_dft": {"cubic_cell_side_angstrom": 14.097, "positions_angstrom": {"Ga": [[8.201, 7.233, 0.864], [6.231, 9.637, 8.988], [9.448, 10.249, 2.013], [1.512, 7.787, 1.228], [8.229, 6.846, 6.472], [5.19, 8.126, 5.61], [6.56, 1.278, 8.267], [9.506, 4.298, 1.29], [1.018, 11.155, 10.733], [11.211, 8.741, 5.215], [12.837, 3.56, 9.748], [2.848, 2.776, 9.246], [2.479, 9.892, 7.573], [1.982, 7.912, 12.324], [2.738, 11.29, 0.082], [5.821, 3.691, 0.113], [10.752, 7.065, 8.839], [5.188, 4.177, 6.271], [12.278, 2.709, 13.589], [3.679, 6.646, 9.047], [7.66, 1.143, 4.933], [13.943, 13.259, 13.431], [10.743, 5.801, 12.358], [3.845, 13.095, 9.474], [5.093, 1.434, 11.854], [13.05, 9.803, 7.434], [12.492, 5.921, 6.122], [7.598, 13.95, 10.678]], "Sb": [[11.314, 14.095, 10.424], [3.152, 13.127, 5.418], [12.831, 4.644, 2.756], [3.732, 5.338, 3.012], [10.086, 1.061, 2.425], [12.962, 10.335, 0.604], [8.802, 12.167, 4.847], [13.827, 12.467, 4.91], [7.876, 10.749, 12.738], [2.802, 4.738, 13.02], [8.081, 7.218, 10.878], [5.454, 11.149, 2.991]], "Se": [[13.566, 8.178, 5.605], [8.838, 5.656, 8.395], [6.956, 8.206, 13.153], [5.305, 13.073, 11.397], [0.621, 2.836, 8.412], [1.869, 6.239, 10.575], [4.645, 4.455, 8.649], [12.673, 12.866, 1.298], [4.122, 0.957, 7.988], [1.315, 10.194, 1.792], [13.122, 11.333, 12.099], [3.538, 7.259, 0.037], [3.379, 3.562, 4.898], [5.221, 7.946, 10.29], [10.016, 0.365, 5.247], [4.135, 8.953, 3.683], [8.65, 4.839, 11.857], [10.415, 3.566, 3.414], [2.835, 10.139, 11.919], [7.165, 9.116, 6.697], [6.356, 6.014, 5.15], [8.485, 12.445, 2.254], [7.271, 2.877, 6.586], [6.941, 2.223, 10.458], [13.185, 1.025, 12.039], [8.231, 10.383, 10.133], [9.39, 13.512, 12.196], [13.522, 4.02, 5.176], [1.79, 10.752, 5.381], [7.945, 13.443, 8.41], [3.603, 3.407, 1.257], [1.033, 0.55, 5.394], [10.565, 6.443, 0.654], [7.939, 8.588, 2.802], [12.575, 12.12, 7.127], [10.134, 9.943, 13.817], [2.17, 13.512, 13.665], [4.522, 11.159, 8.036], [11.387, 10.388, 3.513], [10.79, 2.33, 9.417], [1.306, 6.301, 3.1], [5.264, 4.936, 12.261], [12.778, 5.845, 8.514], [3.122, 7.612, 6.882], [10.806, 7.892, 11.126], [12.851, 4.581, 12.069], [7.588, 1.716, 2.665], [5.034, 10.787, 0.487], [9.894, 2.427, 13.92], [2.82, 2.15, 11.552], [14.0, 7.639, 13.52], [3.565, 12.992, 2.904], [1.487, 13.111, 9.524], [10.671, 9.245, 7.664], [10.245, 6.572, 4.973], [0.652, 9.299, 9.098], [6.474, 13.218, 5.416], [6.135, 1.369, 13.947], [13.685, 2.571, 1.436], [7.235, 5.069, 1.596]]}}, "run_times": ["melt and quench on a learned NEP in LAMMPS, and an anneal on PET-MAD-S 1.6, 6 runs (100 atoms): 1,155 to 1,335 s each on 4 vCPUs (AMD EPYC).", "r²SCAN+rVV10 relaxation in VASP, 6 runs (100 atoms): 432 to 962 s each on 16 vCPUs (AMD EPYC, Intel Xeon).", "r²SCAN response to a field in VASP, with no result, 2 runs: 63 to 110 s each on 16 vCPUs (AMD EPYC, Intel Xeon).", "r²SCAN+rVV10 elastic constants in VASP, 6 runs (100 atoms): 596 to 1,116 s each on 16 vCPUs (AMD EPYC, Intel Xeon).", "HSE06 levels in VASP, 4 runs (100 atoms): 125 to 223 s each on 16 vCPUs (AMD EPYC, Intel Xeon).", "r²SCAN optical spectrum in VASP, 4 runs (100 atoms): 480 to 650 s each on 16 vCPUs (AMD EPYC, Intel Xeon).", "r²SCAN response to a field in VASP, 2 runs (100 atoms): 926 to 1,250 s each on 16 vCPUs (AMD EPYC, Intel Xeon).", "r²SCAN+rVV10 force constants in VASP, 2 runs (100 atoms): 603 to 1,141 s each on 16 vCPUs (AMD EPYC, Intel Xeon)."]}